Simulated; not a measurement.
{"formula": "CuAs", "space_group": "P6_3/mmc", "property": "plasma frequency and Fermi velocity", "method": {"name": "r²SCAN", "program": "The DFT code and BoltzTraP2 26.3.1", "known_error": "In our tests on 28 metals, its plasma frequencies missed the measured ones by 13% in the median and were mostly too high, most of all in the magnets Fe and FeSn, at 1.7 and 2.6 times the measured."}, "notes": ["BoltzTraP2 interpolated the bands from 4123 irreducible k-points. The sums over the Fermi surface are at 300 K, without spin–orbit coupling. The plasma frequency is Drude's, unscreened. All electrons are taken to have one mean free path λ, which isn't calculated. Correlations that make electrons heavier are left out."], "values": {"plasma_frequency_eV": 7.57, "rms_fermi_velocity_1e5_m_per_s": 8.89, "resistivity_times_mean_free_path_1e-16_ohm_m2": 8.03, "lowest_plasma_frequency_eV": 7.38, "highest_plasma_frequency_eV": 7.95, "resistivity_times_mean_free_path_along_best_axis_1e-16_ohm_m2": 7.24, "resistivity_times_mean_free_path_along_worst_axis_1e-16_ohm_m2": 8.49}, "structure": {"cell": {"a": 3.831, "c": 4.968}, "sites": [["Cu", "2a", 0, 0, 0], ["As", "2c", "1/3", "2/3", 0.25]], "relaxed_in": "r²SCAN", "starting_structure": "a calculated one from the Materials Project"}, "ground_state": {"method": "r²SCAN", "program": "dft", "energy_above_hull_meV_per_atom": 62, "magnetic_order": "none"}, "notes_on_the_results": {"notes": ["The plasma frequency is 7.38 eV in the ab plane and 7.95 along c, with a root mean square of 7.57. On their own k-mesh, these sums have 0.44 states per eV and atom at the Fermi level.", "The resistivity times λ is 8.49 × 10⁻¹⁶ Ω m² in the ab plane and 7.24 along c, with a harmonic mean of 8.03."]}, "run_times": {"this_property": ["r²SCAN single point with band energies, 7 runs (4 atoms, 800 k-points): from 9 s (bands at 231 k-points) to 13 s (bands at 320 k-points) on 4 vCPUs (AMD EPYC), summing to 83 s.", "r²SCAN single point with band energies, 3 runs (4 atoms, 800 k-points): from 10 s (bands at 1,596 k-points) to 11 s (bands at 2,061 k-points) on 16 vCPUs (AMD EPYC), summing to 31 s.", "BoltzTraP2, band interpolation and Boltzmann transport, 4 runs (4 atoms, 5 bands): from 9 s (231 irreducible k-points) to 23 s (1,596 irreducible k-points) on 4 vCPUs (Intel Xeon), summing to 54 s.", "BoltzTraP2, band interpolation and Boltzmann transport (4 atoms, 5 bands, 4,123 irreducible k-points): 1.7 min on 32 vCPUs (AMD EPYC).", "Together these used 72 vCPU-minutes."]}}